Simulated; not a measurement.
{"formula": "Ni2Pd2Cu", "space_group": "Cmmm", "property": "magnetocrystalline anisotropy and orbital moments", "method": {"name": "r²SCAN with spin–orbit coupling, in the projected form, by second variation, summed by tetrahedra", "program": "dft", "known_error": "On 20 ferromagnetic metals in our tests, given their measured structures and orders, it had the measured easy direction for 16 and the anisotropy constant within a factor of two for 10, but another order can reverse its sign. r²SCAN has no unique form for spins that can tilt. On 60 random magnets with small cells, in the DFT code but with smearing, older PAW data and coarser k-meshes, the spin–orbit part in its multicollinear form, which we trust less, differed from the projected form's by a median of 21%, and had the other sign for 6. In the projected form, second variation came within 10% of self-consistent runs for 56 of the 58 of those that had both."}, "notes": ["The anisotropy field is 2K/M, the magnetic hardness is √(K/μ₀M²), and the bound on the energy product is for a coercivity as large as that field.", "The anisotropy is for 0 K, and includes the dipolar energy. We haven't tested the orbital moments against measurements.", "The remaining notes are on the crystal's structure and ground state.", "r²SCAN can give a metal moments that are too large, or that the real one lacks, and can choose the wrong order."], "structure": {"cell": {"a": 3.938, "b": 12.302, "c": 2.622}, "sites": [["Ni", "4i", 0, 0.2, 0], ["Pd", "4j", 0, 0.39, 0.5], ["Cu", "2a", 0, 0, 0]], "relaxed_in": "r²SCAN", "starting_structure": "a calculated one from the Alexandria database"}, "values": {"anisotropy_constant_MJ_per_m3": 0.92, "anisotropy_energy_meV_per_magnetic_atom": 0.18, "easy_axis": "c", "hard_axis": "b", "direction_is_clear_of_the_k_point_error": true, "anisotropy_field_T": 6.7, "magnetic_hardness_parameter": 3.13, "bound_on_the_energy_product_kJ_per_m3": 24, "spin_magnetisation_T": 0.34, "orbital_moments_μB": {"spins along c": {"Ni": 0.067, "Pd": 0.026}, "spins along a": {"Ni": 0.072, "Pd": 0.021}}}, "ground_state": {"method": "r²SCAN", "program": "dft", "energy_above_hull_meV_per_atom": 114, "magnetic_order": "ferromagnetic"}, "notes_on_the_results": {"notes": ["Spin–orbit coupling is added to the collinear state by second variation. In r²SCAN the spin moments within atomic spheres are Ni 0.84, Pd 0.18 μB.", "The easiest direction is c. Spins along a cost 0.182 meV per magnetic atom more, and along b, the hardest, 0.457. The barrier between the first two is K = 0.92 MJ/m³, to within about 0.07 from the k-points and how they are summed.", "In meV per magnetic atom, the energy along a less that along c is made of +0.156 from spin–orbit coupling in second variation with smearing, +0.027 from removing the smearing and −0.001 from the dipolar fields between the atoms (without a sample's shape). Half the change in each element's spin–orbit energy is Ni −0.014, Pd +0.150, Cu +0.015. That splits what two elements cause together equally between them, and would add up to the first part if second order were exact.", "Orbital moments are means over a site's atoms, projected on orthogonalised (Löwdin) atomic orbitals, in second variation, and positive where parallel to the atom's spin.", "The dipolar part is summed over the spin density of the run without spin–orbit coupling. It leaves out each atom's field on itself, taking an atom to be all the points that lie nearest to it.", "In its projected form, r²SCAN sees the spin density only along the direction that is being tested, so a tilt of the spins away from that direction has no exchange field.", "The finest k-mesh has 20,736 points. The directions' energies are summed on it by tetrahedra, which have no smearing but converge more slowly with the k-mesh. The density, the spin and orbital moments and the elements' shares have a Gaussian smearing of 0.1 eV. The PAW data and the cutoff, of 528 eV, are the defaults of the DFT code."]}, "run_times": {"this_property": ["r²SCAN single point (5 atoms, 768 k-points, spin-polarised): 59 s on 4 vCPUs (Intel Xeon).", "NumPy and SciPy, dipolar sum over the spin density: 6 s on 4 vCPUs (Intel Xeon).", "r²SCAN single point with force-theorem magnetic anisotropy, continued from the converged state, 2 runs (5 atoms, 768 k-points, spin-polarised): 6.6 min (6,144-point k-mesh for the non-self-consistent bands) and 15 min (20,736-point k-mesh for the non-self-consistent bands) on 4 vCPUs (Intel Xeon).", "Together these used 89 vCPU-minutes."]}}